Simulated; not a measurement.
{"formula": "CoGe3", "space_group": "I4_1/acd", "property": "band gap", "method": {"name": "HSE06, without phonons or spin–orbit coupling", "program": "dft", "known_error": "In our tests HSE06 closed several narrow gaps, of up to 0.3 eV, and an optical one of 0.75 eV. A zero can also be false where the real crystal has a lower symmetry."}, "notes": ["The remaining notes are on the crystal's structure and ground state.", "r²SCAN puts the magnetic metals Cr, Fe and Co too low in energy beside many of their compounds, so one that has been made can seem unstable, most of all where that element is among its competing phases."], "caution": "Some of these results are doubtful; see the notes after them.", "structure": {"origin_choice": 2, "cell": {"a": 5.647, "c": 31.102}, "sites": [["Co", "16d", 0, 0.25, 0.3339], ["Ge", "16f", 0.155, 0.405, 0.125], ["Ge", "32g", 0.2399, 0.0089, 0.0406]], "relaxed_in": "r²SCAN", "starting_structure": "a guess, made by putting other elements into another crystal's structure, and relaxing or resizing it with learned potentials"}, "values": {"band_gap_eV": 0.0, "sizes_of_the_largest_moments_within_atomic_spheres_μB": {"Co": 1.31}}, "ground_state": {"method": "r²SCAN", "program": "dft", "energy_above_hull_meV_per_atom": 140, "band_gap_eV": 0.0, "magnetic_order": "antiferromagnetic", "kind_of_order_is_decided_in_this_method": false}, "notes_on_the_results": {"notes": ["The moments change markedly in HSE06: one on Co is 1.31 μB, against 0.36 μB in r²SCAN.", "In a metal a hybrid usually overstates the moments of d electrons, so the larger moment needn't be the right one.", "The remaining notes are on the crystal's structure and ground state.", "The magnetic order is undecided, since the lowest states are too close to rank with confidence. DFT often gives a metal weak moments that the real one lacks, so this one's may not be real."]}, "run_times": {"this_property": ["HSE06 single point with band energies (32 atoms, 25 k-points, bands at 11 k-points, spin-polarised): 6.0 min on 32 vCPUs (Intel Xeon).", "HSE06 single point (32 atoms, 25 k-points, spin-polarised): 98 s on 16 vCPUs (AMD EPYC).", "Together these used 3.6 vCPU-hours."]}}